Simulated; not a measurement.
{"formula": "Bi(IO3)3", "space_group": "P2_1/c", "property": "Bader charges", "method": {"name": "r²SCAN, with Bader's analysis of the density", "program": "our DFT code", "known_error": "In our tests on over 100 crystals, our DFT code's and VASP's mean charges of an element differed by 0.01 e in the median, and by about 0.3 e at most, in perchlorates, where our DFT code's match a calculation with all the electrons."}, "notes": ["Sites are numbered by element in the order of the structure's list, and are given only where an element's atoms differ by 0.05 e or more.", "A Bader charge is not an oxidation state: in a salt it's usually smaller, and in an alloy it also counts how the atoms share the space.", "Our own script averages the atoms' charges, and gives any maximum of the density on a bond between two like atoms of a non-metal or metalloid to those atoms.", "The values leave out spin–orbit coupling.", "The remaining notes are on the crystal's structure and ground state.", "With spin–orbit coupling a gap in r²SCAN is usually too narrow, so it needn't be nearer the real one than the gap without."], "caution": "The crystal's structure or ground state is in some doubt; see the notes after the results.", "values": {"mean_charges_e": {"Bi": 2.15, "I": 2.71, "O": -1.14}, "charges_of_unlike_sites_e": {"O1": -1.14, "O2": -1.17, "O3": -1.13, "O4": -1.18, "O5": -1.13, "O6": -1.12, "O7": -1.12, "O8": -1.14, "O9": -1.15}, "mean_basin_volumes_Å3": {"Bi": 16.7, "I": 16.6, "O": 15.2}}, "structure": {"cell": {"a": 8.887, "b": 6.014, "c": 16.798, "beta": 114.71}, "sites": [["Bi", "4e", 0.1507, 0.2195, 0.1052], ["I", "4e", 0.071, 0.1845, 0.353], ["I", "4e", 0.3565, 0.6416, 0.5211], ["I", "4e", 0.4146, 0.5993, 0.8], ["O", "4e", 0.0611, 0.0539, 0.6991], ["O", "4e", 0.097, 0.6128, 0.6702], ["O", "4e", 0.1082, 0.1003, 0.4629], ["O", "4e", 0.1343, 0.608, 0.4912], ["O", "4e", 0.336, 0.5916, 0.8834], ["O", "4e", 0.3422, 0.1767, 0.2549], ["O", "4e", 0.357, 0.0791, 0.9455], ["O", "4e", 0.3717, 0.0076, 0.6362], ["O", "4e", 0.4028, 0.0255, 0.12]], "relaxed_in": "r²SCAN", "starting_structure": "a measured one from the Crystallography Open Database"}, "ground_state": {"method": "r²SCAN", "program": "our DFT code", "energy_above_hull_meV_per_atom": 0, "magnetic_order": "none"}, "notes_on_the_results": {"notes": ["The remaining notes are on the crystal's structure and ground state.", "The ground state's band edges weren't searched for again with spin–orbit coupling, so its gap with that may be too wide.", "Without spin–orbit coupling, a wide gap in r²SCAN of an oxide of Bi is typically within about 10% of the measured edge of absorption."]}, "run_times": {"this_property": ["Our DFT code, r²SCAN single point with Bader charges (52 atoms, 48 k-points): 46 s on 16 vCPUs (AMD EPYC)."]}}